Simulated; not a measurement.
{"formula": "Ti5O2", "space_group": "C2/c", "property": "surface energy and work function", "of": {"face": "(3 3 1)", "termination": "Ti5O2, with Ti5O2 at 1.49 Å beneath it as cut"}, "method": {"name": "r²SCAN on a slab", "program": "dft", "known_error": "In our r²SCAN tests, work functions were 0.2 eV too low on average and up to 0.7 (37 faces of 16 crystals), and five elements' mean surface energies within 21% of measurement; compounds' are untested."}, "notes": ["The surface stress is rough: in our test on one face of a metal, it went from 0.8 to 1.9 N/m with the mesh and the thickness.", "The cut breaks 49.3 Ti–Ti (2.91 to 3.06 Å) and 13.1 Ti–O (2.06 to 2.09 Å) bonds per nm², for the two new faces together.", "The slab is bare and stoichiometric. A learned potential (PET-OMat) chose its cut and starting positions, from which r²SCAN relaxed it. A reconstruction may have been missed, and no other thickness was tried."], "values": {"surface_energy_J_per_m2": 2.23, "work_function_eV": 3.23, "tensile_surface_stress_averaged_over_directions_N_per_m": 1.4, "outer_atoms_move_out_from_slab_middle_A": {"Ti": {"least": -0.26, "greatest": -0.06}, "O": 0.0}}, "structure": {"cell": {"a": 12.993, "b": 5.17, "c": 5.594, "beta": 105.4}, "sites": [["Ti", "4e", 0, 0.0964, 0.25], ["Ti", "8f", 0.1028, 0.4192, 0.9524], ["Ti", "8f", 0.1991, 0.0828, 0.6528], ["O", "8f", 0.151, 0.2477, 0.3003]], "relaxed_in": "r²SCAN", "starting_structure": "a calculated one from the Open Quantum Materials Database", "slab": {"atoms": 98, "thickness_A": 10.4, "surface_cell": {"a": 6.99, "b": 17.56, "gamma": 82.7}}}, "ground_state": {"method": "r²SCAN", "program": "dft", "energy_above_hull_meV_per_atom": 15, "magnetic_order": "none"}, "run_times": {"this_property": ["The learned potential PET-OMat, first guess at the structure, which DFT may not use (14 atoms): 11 s on 4 vCPUs (AMD EPYC).", "The learned potential PET-OMat, screening and relaxations of candidate slabs, 3 runs (at most 112 atoms): from 42 s (1 face) to 4.0 min (20 faces) on 16 vCPUs, summing to 5.8 min.", "r²SCAN relaxation in a fixed cell (28 atoms, 49 k-points, cell with vacuum, 5 steps): 33 s on 16 vCPUs (AMD EPYC).", "r²SCAN single point, 2 runs: 77 s (28 atoms, 110 k-points, cell with vacuum) and 89 s (14 atoms, 1,210 k-points) on 4 vCPUs.", "r²SCAN relaxation in a fixed cell, 2 runs (98 atoms, cell with vacuum): 2.8 min (14 k-points, 6 steps) and 4.4 min (18 k-points, 7 steps) on 16 vCPUs (AMD EPYC).", "r²SCAN single point, 4 runs: from 62 s (14 atoms, 1,485 k-points) to 3.5 min (98 atoms, 32 k-points, cell with vacuum) on 16 vCPUs (AMD EPYC), summing to 8.1 min.", "Together these used 6.0 vCPU-hours.", "These runs were for 3 cuts of its faces together."]}}